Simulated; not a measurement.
{"formula": "Rb2KUSe4", "space_group": "P2/m", "property": "electric field gradients and quadrupole couplings", "method": {"name": "r²SCAN+rVV10", "program": "dft", "known_error": "In our tests on 74 crystals, none a known magnet or with a U, 83 quadrupole couplings lay typically 10% from the measured ones, but small ones can be far off, and in four salts with nearly degenerate d orbitals Fe's Mössbauer splittings were mostly 1.6 to 3 times too large."}, "notes": ["The gradients are for atoms at rest. Vzz is the tensor's principal value of largest size. A coupling is the size of eQVzz/h, for the isotope's tabulated quadrupole moment Q (Stone, IAEA, INDC(NDS)-0833, 2021). A site's number counts its element's sites in the structure's order.", "Spin–orbit coupling is left out, which can move the gradients at and beside U. In our tests it moved some heavy elements' by next to nothing, and Bi's in Bi₂Se₃ by over half.", "The gradients are those of the magnetic state, whose order, uneven filling of the orbitals or slight distortion can give a site a gradient or an asymmetry that the structure's symmetry forbids. Where it makes a site's atoms differ, the largest is given. An NQR line leaves out the hyperfine field of that order, which would split it.", "The remaining notes are on the crystal's structure and ground state.", "A partly filled 5f shell has several states in r²SCAN, and a calculation can end in one that is up to 0.1 eV per atom above the lowest, with another gap and another ranking of the magnetic orders.", "The ground state's moments on uranium are the spins alone, without the orbital moments that spin–orbit coupling brings. The real moments on uranium, and their order, may be quite different, or they may vanish.", "r²SCAN puts the filled 5f levels of uranium too high and the empty ones too low, so the real gap may be much wider than r²SCAN's.", "With spin–orbit coupling a gap in r²SCAN+rVV10 is usually too narrow, so it needn't be nearer the real one than the gap without.", "r²SCAN+rVV10 can choose the wrong magnetic order, or give one to a crystal that really has none."], "caution": "Some of these results are doubtful; see the notes after them.", "values": {"sites": {"Rb1": {"Vzz_1e21_V_per_m2": -3.35, "asymmetry": 0.39, "isotope": "87Rb", "quadrupole_coupling_size_MHz": 10.8, "highest_NQR_line_MHz": 5.54}, "Rb2": {"Vzz_1e21_V_per_m2": -5.54, "asymmetry": 0.54, "isotope": "87Rb", "quadrupole_coupling_size_MHz": 17.9, "highest_NQR_line_MHz": 9.37}, "K": {"Vzz_1e21_V_per_m2": -1.6, "asymmetry": 0.82, "Vzz_axis": "at 50° to its shortest bond (to Se)", "isotope": "39K", "quadrupole_coupling_size_MHz": 2.33, "highest_NQR_line_MHz": 1.29}, "U": {"Vzz_1e21_V_per_m2": null}, "Se1": {"Vzz_1e21_V_per_m2": 4.32, "asymmetry": 0.69}, "Se2": {"Vzz_1e21_V_per_m2": -9.77, "asymmetry": 0.12}}}, "structure": {"cell": {"a": 7.863, "b": 4.355, "c": 8.136, "beta": 107.76}, "sites": [["Rb", "1a", 0, 0, 0], ["Rb", "1e", 0.5, 0.5, 0], ["K", "1f", 0, 0.5, 0.5], ["U", "1g", 0.5, 0, 0.5], ["Se", "2m", 0.2873, 0, 0.7001], ["Se", "2n", 0.2996, 0.5, 0.3056]], "relaxed_in": "r²SCAN+rVV10", "starting_structure": "a calculated one from the Alexandria database"}, "ground_state": {"method": "r²SCAN+rVV10", "program": "dft", "energy_above_hull_meV_per_atom": 25, "magnetic_order": "antiferromagnetic"}, "notes_on_the_results": {"notes": ["In 10²¹ V/m², Vzz comes out as −28.7 (asymmetry 0.91) at U. That isn't given as a value, since the f shell may be partly filled, and this calculation can't be relied on for which of its orbitals are filled.", "Where the asymmetry is near 1, Vzz's sign and axis say little."]}, "run_times": {"this_property": ["r²SCAN+rVV10 single point with electric field gradients (16 atoms, 72 k-points, spin-polarised): 64 s on 16 vCPUs (Intel Xeon)."]}}